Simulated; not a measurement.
{"formula": "LaYPdGa", "space_group": "Amm2", "property": "orbital make-up of the electronic states", "method": {"name": "r²SCAN, with Löwdin's projections of the states", "program": "our DFT code", "known_error": "In our tests on 61 crystals, our DFT code and VASP agreed within 0.05 eV on a centre and 1 point on a share nine times in ten, but another choice of orbitals often changes a share by 10 to 60% of itself, and typically moves a centre by 0.1 eV, or by 0.3 for an early metal's d and 0.7 for a metal's p."}, "notes": ["Our DFT code projects the states on free atoms' orbitals, made orthogonal by Löwdin's method, and our own script averages over energy, so counts and shares are approximate.", "A shell's centre is the mean energy of the middle 80% of its filled states, over all its element's atoms, and its marks are the means around their 10% and 90% points. Its count includes its share of the bonds, so a formally empty shell has one too.", "Energies are from the Fermi level, and states are counted down to −12 eV, or −17 for La 5d, Y 4d, Ga 4s and Ga 4p. A shell may have gaps between its marks, so its centre is a mean and needn't be a level. Weight in a distant band can pull a mark far out, and the centre too.", "Densities of states are of both spins, and are converged to about 5%, except beside narrow peaks and in dips. Those at the Fermi level are averaged over about 0.1 eV, so beside a steep edge they take in its tail.", "The rest of the states lies in shells that aren't named, such as most elements' outer s, or in no orbital, as between the atoms. Most metals' empty p shells aren't projected on, so their neighbours' counts and shares take in part of that weight.", "The d shells of La and Y are wide enough to take in part of the neighbours' states, so their weight in the filled states and at the Fermi level can be too high.", "The f shell of La is empty in the free atom, so its count is mixed in from other states, and its weight in the filled states and at the Fermi level depends much on the projection."], "values": {"filled_shells": {"La 5d": {"electrons_per_atom": 2.2, "centre_eV": -1.83, "lower_mark_eV": -4.9, "upper_mark_eV": -0.2}, "La 4f": {"electrons_per_atom": 0.2, "centre_eV": -1.64, "lower_mark_eV": -3.9, "upper_mark_eV": -0.2}, "Y 4d": {"electrons_per_atom": 1.8, "centre_eV": -1.7, "lower_mark_eV": -4.9, "upper_mark_eV": -0.2}, "Pd 4d": {"electrons_per_atom": 9.2, "centre_eV": -3.43, "lower_mark_eV": -3.8, "upper_mark_eV": -2.6}, "Ga 4s": {"electrons_per_atom": 1.2, "centre_eV": -6.3, "lower_mark_eV": -7.0, "upper_mark_eV": -2.9}, "Ga 4p": {"electrons_per_atom": 2.4, "centre_eV": -1.68, "lower_mark_eV": -3.7, "upper_mark_eV": -0.3}}, "states_at_the_fermi_level_per_eV_per_atom": 0.67, "mean_states_per_eV_per_atom_in_ranges_from_the_fermi_level": {"−1.5 to 0 eV": 0.71, "−0.3 to 0 eV": 0.83, "0 to 0.3 eV": 0.63, "0 to 1.5 eV": 0.92}, "shares_at_the_fermi_level_percent": {"La 5d": 31, "Y 4d": 27, "Ga 4p": 21, "Pd 4d": 6, "La 4f": 3, "the rest": 11}, "states_at_the_fermi_level_per_eV_per_atom_of_its_element": {"La 5d": 0.84, "La 4f": 0.087, "Y 4d": 0.74, "Pd 4d": 0.17, "Ga 4s": 0.011, "Ga 4p": 0.56}}, "structure": {"cell": {"a": 4.499, "b": 4.365, "c": 10.244}, "sites": [["La", "2a", 0, 0, 0], ["Y", "2b", 0.5, 0, 0.2842], ["Pd", "2a", 0, 0, 0.7224], ["Ga", "2b", 0.5, 0, 0.583]], "relaxed_in": "r²SCAN", "starting_structure": "a calculated one from the Alexandria database"}, "ground_state": {"method": "r²SCAN", "program": "our DFT code", "energy_above_hull_meV_per_atom": 66, "magnetic_order": "none"}, "notes_on_the_results": {"notes": ["Within 1.5 eV of the Fermi level the density of states, per eV and atom and averaged over about 0.1 eV, is highest (1.26) at +0.85 eV. Within 1.5 eV of the Fermi level it is lowest (0.42) at −1.05 eV."]}, "run_times": {"this_property": ["Our DFT code, r²SCAN single point with density of states (4 atoms, 648 k-points, 3,840-point k-mesh for the density of states): 26 s on 16 vCPUs (AMD EPYC)."]}}